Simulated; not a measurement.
{"formula": "NiPdGe2", "space_group": "Pmn2_1", "property": "orbital make-up of the electronic states", "method": {"name": "r²SCAN, with Löwdin's projections of the states", "program": "our DFT code", "known_error": "In our tests on 61 crystals, our DFT code and VASP agreed within 0.05 eV on a centre and 1 point on a share nine times in ten, but another choice of orbitals often changes a share by 10 to 60% of itself, and typically moves a centre by 0.1 eV, or by 0.3 for an early metal's d and 0.7 for a metal's p."}, "notes": ["Our DFT code projects the states on free atoms' orbitals, made orthogonal by Löwdin's method, and our own script averages over energy, so counts and shares are approximate.", "A shell's centre is the mean energy of the middle 80% of its filled states, over all its element's atoms, and its marks are the means around their 10% and 90% points. Its count includes its share of the bonds, so a formally empty shell has one too.", "Energies are from the Fermi level, and states are counted down to −12 eV, or −17 for Ge 4s and Ge 4p. A shell may have gaps between its marks, so its centre is a mean and needn't be a level. Weight in a distant band can pull a mark far out, and the centre too.", "Densities of states are of both spins, and are converged to about 5%, except beside narrow peaks and in dips. Those at the Fermi level are averaged over about 0.1 eV, so beside a steep edge they take in its tail.", "The rest of the states lies in shells that aren't named, such as most elements' outer s, or in no orbital, as between the atoms. Most metals' empty p shells aren't projected on, so their neighbours' counts and shares take in part of that weight."], "caution": "The crystal's structure or ground state is in some doubt; see the notes after the results.", "values": {"filled_shells": {"Ni 3d": {"electrons_per_atom": 8.9, "centre_eV": -2.28, "lower_mark_eV": -3.8, "upper_mark_eV": -1.3}, "Pd 4d": {"electrons_per_atom": 9.2, "centre_eV": -4.37, "lower_mark_eV": -6.4, "upper_mark_eV": -2.3}, "Ge 4s": {"electrons_per_atom": 1.5, "centre_eV": -9.05, "lower_mark_eV": -11.6, "upper_mark_eV": -3.0}, "Ge 4p": {"electrons_per_atom": 2.7, "centre_eV": -4.02, "lower_mark_eV": -7.9, "upper_mark_eV": -1.1}}, "states_at_the_fermi_level_per_eV_per_atom": 0.28, "mean_states_per_eV_per_atom_in_ranges_from_the_fermi_level": {"−1.5 to 0 eV": 0.43, "−0.3 to 0 eV": 0.28, "0 to 0.3 eV": 0.31, "0 to 1.5 eV": 0.37}, "shares_at_the_fermi_level_percent": {"Ge 4p": 39, "Ni 3d": 31, "Pd 4d": 14, "Ge 4s": 12, "the rest": 5}, "states_at_the_fermi_level_per_eV_per_atom_of_its_element": {"Ni 3d": 0.35, "Pd 4d": 0.15, "Ge 4s": 0.064, "Ge 4p": 0.21}}, "structure": {"cell": {"a": 3.504, "b": 5.576, "c": 6.058}, "sites": [["Ni", "2a", 0, 0.249, 0], ["Pd", "2a", 0, 0.7412, 0.1171], ["Ge", "2a", 0, 0.0559, 0.388], ["Ge", "2a", 0, 0.5726, 0.7218]], "relaxed_in": "r²SCAN", "starting_structure": "a calculated one from the Open Quantum Materials Database"}, "ground_state": {"method": "r²SCAN", "program": "our DFT code", "energy_above_hull_meV_per_atom": 45, "magnetic_order": "none"}, "notes_on_the_results": {"notes": ["Within 1.5 eV of the Fermi level the density of states, per eV and atom and averaged over about 0.1 eV, is highest (0.96) at the lower end of that range. Within 1.5 eV of the Fermi level it is lowest (0.27) at −0.30 eV.", "The remaining notes are on the crystal's structure and ground state.", "Another structure of this formula, one from the Materials Project in space group Pmc2_1, lies 31 meV per atom below the crystal."]}, "run_times": {"this_property": ["Our DFT code, r²SCAN single point with density of states (8 atoms, 420 k-points, 2,508-point k-mesh for the density of states): 75 s on 16 vCPUs (Intel Xeon)."]}}